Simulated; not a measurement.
{"formula": "RbTlB2Br8", "space_group": "R-3", "property": "refractive index and optical absorption", "method": {"name": "r²SCAN with spin–orbit coupling, by independent particles, with the shift that would give HSE06's gap without the coupling, and without excitons, local fields or phonons", "program": "dft", "known_error": "In our tests it missed 15 measured gaps of compounds of Tl, Pb or Bi by 0.4 eV on average, mostly too low, and eight refractive indices were 4% too high."}, "notes": ["Each transition is smeared by 0.1 eV, which limits how well an onset is placed.", "In our tests on five halides of Tl or Pb, HSE06's gap with the coupling was 0.4 to 1.0 eV narrower than the measured one.", "The remaining notes are on the crystal's structure and ground state.", "Without spin–orbit coupling, the gap in r²SCAN+rVV10 of a halide of Tl or Pb is typically about 10% too narrow.", "With spin–orbit coupling a gap in r²SCAN+rVV10 is usually too narrow, so it needn't be nearer the real one than the gap without."], "structure": {"cell": {"a": 6.733, "c": 27.868}, "sites": [["Rb", "3a", 0, 0, 0], ["Tl", "3b", 0, 0, 0.5], ["B", "6c", 0, 0, 0.2384], ["Br", "6c", 0, 0, 0.1665], ["Br", "18f", 0.0167, 0.4403, 0.9305]], "relaxed_in": "r²SCAN+rVV10", "starting_structure": "a calculated one from the Alexandria database"}, "values": {"refractive_index_at_long_wavelengths": 1.86, "electronic_permittivity": 3.45, "refractive_index_at_589_nm": 1.9, "birefringence_at_long_wavelengths": 0.002, "birefringence_at_589_nm": 0.001, "abbe_number": 30, "onset_of_direct_absorption_at_1_per_μm_eV": 4.96, "onset_above_band_gap_eV": 0.08, "onset_of_direct_absorption_at_10_per_μm_eV": 5.14, "direct_absorption_at_589_nm_per_μm": 0, "efficiency_of_an_ideal_solar_cell_0.5_μm_thick_by_direct_absorption_percent": 0.0}, "ground_state": {"method": "r²SCAN+rVV10", "program": "dft", "energy_above_hull_meV_per_atom": 6, "magnetic_order": "none"}, "notes_on_the_results": {"notes": ["Every transition is moved up by 0.67 eV, which without the coupling would make the least direct gap 5.59 eV, as in HSE06. The coupling narrows r²SCAN's least direct gap by 0.64 eV, to 4.28 eV, which the shift makes 4.95 eV. It narrows r²SCAN's band gap by 0.66 eV, and the same change turns the 5.54 eV in HSE06 into 4.88 eV.", "The polarisations' onsets lie close together: their spread, from where one reaches 1 per μm to where all do, is 0.07 eV.", "Up to 12 eV, the mean ε₂, smoothed by 0.1 eV, has peaks of 4.3 at 7.8 eV, 4.7 at 9.8 eV and 4.8 at 11.0 eV.", "Without the coupling, by the same functional and shift, absorption would reach 1 per μm at 5.59 eV, which is 0.05 eV above its band gap of 5.54 eV; the index at 589 nm would be 1.89; the Abbe number would be 31.6; a film's efficiency would be 0.0%."]}, "run_times": {"this_property": ["r²SCAN single point, 2 runs (12 atoms): 7 s (32 k-points) and 18 s (108 k-points) on 4 vCPUs (Intel Xeon).", "r²SCAN single point with band energies (12 atoms, 32 k-points, bands at 51 k-points): 5 s on 16 vCPUs (AMD EPYC).", "r²SCAN single point with band energies (12 atoms, 32 k-points, bands at 26 k-points): 20 s on 4 vCPUs (Intel Xeon).", "HSE06 single point with band energies (12 atoms, 16 k-points, bands at 6 k-points): 11 s on 16 vCPUs (AMD EPYC).", "r²SCAN+SOC single point with band energies (12 atoms, 32 k-points, with a search for the band edges over many further k-points): 16 s on 16 vCPUs (Intel Xeon).", "r²SCAN+SOC single point with independent-particle optics (12 atoms, 49 k-points, 1,323-point k-mesh for the optics, 212 bands): 4.1 min on 16 vCPUs (AMD EPYC).", "r²SCAN single point with independent-particle optics (12 atoms, 49 k-points, 1,323-point k-mesh for the optics, 106 bands): 51 s on 16 vCPUs (Intel Xeon).", "r²SCAN single point with independent-particle optics (12 atoms, 49 k-points, 106 bands, k·p interpolation between the k-points): 72 s on 4 vCPUs (Intel Xeon).", "Together these used 95 vCPU-minutes."]}}